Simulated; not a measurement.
{"formula": "Y(SeO3)F", "space_group": "P2_1/m", "property": "point defect", "of": {"defect": "interstitial H"}, "method": {"name": "HSE06 supercell at one k-point, with the atoms held where r²SCAN left them after a search in PBEsol, and corrected for its size", "program": "VASP 6.6.1, with our DFT code for the band gap and the permittivities, and pydefect 0.10.1 for the correction", "known_error": "This sort of defect wasn't checked systematically, but donors' levels deeper than 0.1 eV were 0.3 eV from measured ones on average, and anion vacancies' 0.5 eV."}, "notes": ["Charges from +1 to −1 were calculated, in a supercell of 48 atoms whose images lie 9.6 Å apart. There, at one mean-value k-point, away from Γ, VASP relaxed eleven defect structures with PBEsol, and then, with r²SCAN, the best at each charge that the defect held. A relaxation stops, often at its first step in the second functional, once it is predicted to gain under 4 meV more in the first or 8 meV in the second, and that gain is counted. One that runs out of steps may have up to 50 meV left. The size correction (after Kumagai and Oba) uses a static permittivity of 4.9 to 10.1 by axis.", "Only its likeliest places were calculated, so a lower one may have been missed. Only the nearest neighbours are listed, so longer bonds may be left out.", "The remaining notes are on the crystal's structure and ground state.", "A real form can lie above another if it is made at high pressure or temperature. DFT can also misrank two forms, as r²SCAN puts rutile above anatase, and hcp Co above bcc.", "The gap in r²SCAN is typically 20 to 30% too narrow, by our tests."], "caution": "Some of these results are doubtful; see the notes after them.", "structure": {"cell": {"a": 4.387, "b": 7.013, "c": 6.562, "beta": 95.62}, "sites": [["Y", "2e", 0.0397, 0.25, 0.1326], ["Se", "2e", 0.8175, 0.25, 0.6486], ["O", "2e", 0.0777, 0.25, 0.4796], ["O", "4f", 0.0564, 0.574, 0.1806], ["F", "2e", 0.5392, 0.25, 0.1412]], "relaxed_in": "r²SCAN", "starting_structure": "a calculated one from the Materials Project"}, "values": {"host_band_gap_eV": 5.5, "stable_charges": [1, 0, -1], "transition_levels": [{"charges": "+1/0", "above_valence_band_eV": 2.84, "below_conduction_band_eV": 2.66}, {"charges": "0/-1", "above_valence_band_eV": 3.19, "below_conduction_band_eV": 2.31}]}, "ground_state": {"method": "r²SCAN", "program": "our DFT code", "energy_above_hull_meV_per_atom": 11, "magnetic_order": "none"}, "notes_on_the_results": {"notes": ["VASP then ran HSE06 on four of the defect's structures and on the perfect cell, with the atoms held. Those are the states that were stable in r²SCAN or might become so, and the hybrid hasn't tested any other charge. The valence-band top is the perfect cell's highest level, moved by r²SCAN's step from its k-point to the true top, and the gap of 5.5 eV is HSE06's by our DFT code.", "As the Fermi level rises through the gap, the defect's charge goes from +1 to 0, then −1. (+1/0) lies 2.84 eV above the valence-band top and 2.66 eV below the conduction-band bottom. (0/−1) lies 3.19 eV above the valence-band top and 2.31 eV below the conduction-band bottom.", "Counting from the valence-band top, the study from r²SCAN's energies, in the same gap, has (+1/0) at 2.71 eV; (0/−1) at 3.13 eV.", "At a charge of +1, it has 1 O at 0.98 Å, and one O atom has moved 0.8 Å towards it. At a charge of 0, with one unpaired electron and 60% of the atoms' spin on one Se, it has 1 O at 0.97 Å, and one Se atom has moved 0.7 Å away from it. At a charge of −1, it has 1 O at 0.99 Å, and one Se atom has moved 1.0 Å away from it.", "In r²SCAN the lowest state at a charge of −1 came from the proton's own structure, and lies 0.90 eV below the best from the other starting structures. From +1 to that state the H stays bonded to O, and one Se–O bond lengthens from 1.86 to 2.90 Å.", "HSE06 often makes so wide a gap too narrow, by a few tenths of an eV or, in the widest, by over 2 eV, so levels may lie further from one edge or both than is given, and one just inside the true gap may be missed.", "The remaining notes are on the crystal's structure and ground state.", "Another structure of this formula, one from the Materials Project in space group P2_1/c, lies 7 meV per atom below the crystal."]}, "run_times": {"this_property": ["Our DFT code, r²SCAN single point (12 atoms, 48 k-points): 6 s on 4 vCPUs (Intel Xeon 6975P-C).", "Our DFT code, HSE06 single point with band energies (12 atoms, 24 k-points, bands at 3 k-points): 42 s on 16 vCPUs (Intel Xeon).", "Our DFT code, r²SCAN single point with band energies (12 atoms, 84 k-points, bands at 4 k-points): 10 s on 4 vCPUs (Intel Xeon 6975P-C).", "Our DFT code, r²SCAN DFPT Γ-point phonons, permittivity and Born charges with their ground state (12 atoms, 48 k-points, further k-points of its own for the field's response): 40 s on 4 vCPUs (AMD EPYC 9R45).", "pydefect, finite-size charge corrections, 15 runs: 2 to 3 s each on 4 vCPUs, summing to 32 s.", "Its runs, timed or not, include those on the perfect crystal, and the semilocal search for the defect's structures."]}}